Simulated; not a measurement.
{"film": "amorphous In–Ga–Zn oxide (In:Ga:Zn = 2:1:1)", "defect": "an oxygen vacancy", "method": "Plane-wave PAW DFT in VASP 6.6.1, with the potentials In_d, Ga_d_GW, Zn, O and H, at 450 eV, in a periodic amorphous cell of about 72 metal atoms, made self-consistent at the one k-point (¼, ¼, ¼). Each run begins with a rough one in PBEsol, which in a charged cell gives a BRMIX warning, as it starts from neutral atoms. Every run is a single point at a structure that r²SCAN relaxed in our DFT code, in a cell that a learned potential had quenched. A defect's structure is a minimum from a search about one site. It needn't be the lowest there, nor its charge the stable one. The cell has one defect for about 100 O, and a uniform background cancels any charge. Its O are matched to the perfect film's by the least movement, which also names any vacant site, and a distance from the defect is from the nearest of that site and its H. r²SCAN and LAK are meta-GGAs, and HSE06 is a screened hybrid. A shift is a core electron's binding energy, as XPS sees it, less its element's mean in the perfect cell. An initial-state shift has no hole, and is that of the depth of r²SCAN's 1s level, for the metals too. A shift with the hole comes from the cost in total energy of taking an electron from one atom's O 1s, In 3d, Ga 2p or Zn 2p shell and out of the cell, while the valence electrons relax, without spin, and the atoms and the other core electrons are held. That cost less the 1s level's depth is set against its mean over eight O, or two atoms of that metal, drawn at random from the perfect cell, and the difference is added to the initial-state shift. A defect's cell is aligned with the perfect one on the levels of the half of the atoms that lie furthest from the defect. The atoms described are any hydroxyl's O, the nearest metal to any H on metal and, where electrons are trapped, the nearby metal or pair of metals whose spheres gain most s electrons in r²SCAN. Beside an H, those must also match the metals that hold the electrons in our DFT code. If that leaves no O or no metal, the most changed one is added, which is that within 4 Å whose 1s level the defect moves most, up or down. In, Ga and Zn count as bonded to O within 2.65, 2.35 and 2.5 Å, and to H within 2.45, 2.2 and 2.25, and H to O within 1.3.", "film's_making": "The film is modelled by 8 cubic, periodic and stoichiometric cells of 171 atoms, with no surface and no hydrogen of their own. A learned potential cooled each from a melt, at 10 K/ps from 1,900 to 700 K, at no pressure. r²SCAN relaxed the cells to zero pressure, though a cube keeps a shear stress of about 1 GPa, and aged them: it put a vacancy (neutral, and +2) or a proton at each O, or a hydride beside each metal atom, relaxed, undid that and relaxed again, and kept any form that was over 0.04 eV lower with no O–O or metal–metal bond. A wider search can still find lower ones. A sputtered or ALD film isn't made so, and its structure may differ.", "known_errors": "An initial-state shift can have the wrong sign beside a defect: in our first 450 or so defects, r²SCAN's hole added 0.4 to 1.0 eV at a hydroxyl, and took 0.3 to 1.0 eV from a metal with trapped electrons, 0.2 ± 0.1 from a hydride's metal and 0.1 ± 0.2 from an O beside a vacancy. Beside a charged defect that was alone, with no free carriers, the shifts would be roughly 0.2 eV higher for each positive charge and lower for each negative one, which can be 100% of them, and that isn't added. The few drawn atoms leave the zero of the shifts with a hole unsure by about 0.04 eV, or 8% of a shift of 0.5 eV. In five defects' cells, a cutoff of 600 eV or four k-points moved r²SCAN's shifts by at most 0.01 eV, or 2% of their mean size. Between gases, such shifts were within about 5% of those of PySCF with all electrons, though each metal had only two or three gases. No larger cell was tried, and no second code has repeated a film.", "lab_check": "Against hydroxyls' measured O 1s shifts in eight crystalline hydroxides and oxyhydroxides, r²SCAN's were 14% (0.16 eV) off on average, mostly too small, which passes our bar of 25%. LAK's and HSE06's were 12% off. In amorphous InGaZnO₄, ZnGa₂O₄ and ZnAl₂O₄, seven separations of O 1s from a metal's line, less the same in that metal's own oxide, were 92% (0.23 eV) off in r²SCAN, which misses that bar, though the sources themselves scatter by 0.1 to 0.3 eV. The shifts of metal–metal bonds in GaSe and InSe had the right sign and were 33% too small, but are too few for a test. No shift at a vacancy or a hydride was checked.", "series": "XPS shifts: oxygen vacancies in amorphous In–Ga–Zn oxide (In:Ga:Zn = 2:1:1)", "cell": {"name": "cell 8, site 147", "atoms_with_no_defect": "In36 Ga18 Zn18 O99", "side_Å": 12.94, "film's_density_g/cm³": 6.1}, "charge": "0", "metals_about_the_vacant_site_in_the_perfect_film": "InGa2Zn", "atoms_within_4_Å_of_the_defect_or_described_below,_by_their_numbers_in_this_cell,_xyz_in_Å": "the vacant site: 0.00 0.00 0.00; Ga 45: 1.09 0.33 1.08; Ga 47: 0.02 -1.56 -0.27; In 14: 0.45 1.61 -1.38; Zn 65: -2.03 -0.13 1.24; O 74: 1.26 2.24 0.51; O 101: -1.62 -1.64 -1.28; O 90: -1.08 1.02 2.36; O 122: -1.56 -1.97 1.30; O 121: 2.82 -0.10 0.45; O 155: -0.80 0.71 -2.74; O 168: 0.88 -1.96 -2.03; O 91: 1.42 -2.70 0.44; O 110: 1.54 -0.26 2.78; O 106: -3.21 0.48 -0.18; O 118: -1.50 2.97 -0.32; O 105: 2.35 1.04 -2.31; In 1: -2.77 0.11 -2.42; In 7: -0.07 3.85 1.01", "atoms": [{"line": "O 1s of atom 155", "is": "the most changed O within 4 Å", "neighbours_(and_how_many_O_each_metal_has)": "In at 2.05 Å (5 O), In at 2.09 Å (6 O), In at 2.19 Å (6 O)", "from_the_defect_Å": 2.94, "in_the_perfect_film": "In at 2.08 Å (6 O), In at 2.09 Å (6 O), In at 2.16 Å (6 O)", "moved_from_there_Å": 0.08, "initial-state_shift_in_r²SCAN_eV": 0.17, "of_which_the_change_from_the_perfect_film_eV": 0.26, "shift_with_the_hole_eV": {"r²SCAN": -0.11, "LAK": -0.1, "HSE06": -0.12}}, {"line": "Ga 2p of atom 45", "is": "a metal with a share of the trapped electrons", "neighbours": "O at 1.85, 1.89 and 2.00 Å; nearest metal Ga at 2.56 Å", "from_the_defect_Å": 1.57, "in_the_perfect_film": "O at 1.82, 1.86, 1.90, 1.93 and 2.31 Å; nearest metal In at 2.97 Å", "moved_from_there_Å": 0.36, "s_electrons_gained_in_r²SCAN": 0.09, "initial-state_shift_in_r²SCAN_eV": 0.58, "of_which_the_change_from_the_perfect_film_eV": 0.15, "shift_with_the_hole_eV": {"r²SCAN": 0.03, "LAK": 0.06, "HSE06": 0.04}}, {"line": "Ga 2p of atom 47", "is": "a metal with a share of the trapped electrons", "neighbours": "O at 1.93, 1.93, 2.00 and 2.27 Å; nearest metal Ga at 2.56 Å", "from_the_defect_Å": 1.59, "in_the_perfect_film": "O at 1.88, 1.89, 1.92, 1.98 and 2.10 Å; nearest metal Zn at 2.85 Å", "moved_from_there_Å": 0.31, "s_electrons_gained_in_r²SCAN": 0.07, "initial-state_shift_in_r²SCAN_eV": 0.66, "of_which_the_change_from_the_perfect_film_eV": 0.34, "shift_with_the_hole_eV": {"r²SCAN": 0.1, "LAK": 0.14, "HSE06": 0.12}}], "other_atoms_within_4_Å": {"columns": "the atom (and its neighbours), its distance from the defect in Å, its initial-state shift in r²SCAN, and the change in that from the perfect film, in eV", "rows": ["In 14 (5 O, was 6 O) 2.16 0.70 0.45", "Zn 65 (3 O, was 4 O) 2.38 0.78 0.45", "O 74 (In3Ga) 2.62 1.23 0.14", "O 101 (In3Ga) 2.64 0.17 0.18", "O 90 (GaZn2, was Ga2Zn2) 2.79 0.28 -0.03", "O 122 (In2GaZn) 2.83 0.07 0.03", "O 121 (In2Ga) 2.85 -0.35 0.10", "O 168 (In3Ga) 2.96 0.17 0.04", "O 91 (In2Ga2) 3.08 0.38 -0.04", "O 110 (In2Ga, was In3Ga) 3.19 0.11 -0.04", "O 106 (In2GaZn) 3.25 0.56 0.06", "O 118 (In4) 3.34 0.30 0.04", "O 105 (In4) 3.45 0.05 0.06", "In 1 (6 O) 3.69 0.25 0.07", "In 7 (5 O) 3.98 0.44 0.04"]}, "initial-state_shifts_in_r²SCAN_of_the_cell's_98_O": {"mean_change_from_the_perfect_film_of_the_12_within_4_Å_eV": 0.07, "greatest_eV": {"here": 1.23, "at_the_same_sites_in_the_perfect_film": 1.08}, "number_over_+0.8_eV": {"here": 3, "at_the_same_sites_in_the_perfect_film": 3}}, "mean_seconds_for_one_hole_on_16_vCPUs,_with_the_last_two_starting_from_r²SCAN's_orbitals": {"the start in PBEsol": 217, "r²SCAN": 399, "LAK": 518, "HSE06": 2565}, "run_times": ["r²SCAN ground state, with core levels and field gradients, in VASP, 2 runs (170 to 171 atoms): 769 to 1,074 s each on 16 vCPUs (AMD EPYC, Intel Xeon).", "single points with a core hole in r²SCAN, then LAK, then HSE06, in VASP, 3 runs (170 atoms): 2,883 to 4,846 s each on 16 vCPUs (AMD EPYC, Intel Xeon).", "LAK ground state, with core levels and field gradients, in VASP (170 atoms): 757 s on 16 vCPUs (AMD EPYC).", "HSE06 ground state, with core levels and field gradients, in VASP (170 atoms): 2,446 s on 16 vCPUs (AMD EPYC)."]}